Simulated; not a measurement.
{"formula": "AgZr(BO3)2", "space_group": "C2/c", "property": "relaxed structure and formation energy", "method": {"name": "r²SCAN", "program": "dft", "known_error": "On oxides and halides in our tests, it missed measured formation enthalpies by 0.07 eV per atom and volumes by 1% on average. Its competing phases and elements may have used any of our builds. Put on one zero, their energies agreed within 0.13 meV per atom in nine of ten, but about one magnetic run in fifty ended in another state."}, "notes": ["A learned potential took the relaxation's first steps, and DFT finished it. No distortion of lower symmetry was looked for, except any that an order of spins or orbitals brings, so the crystal may be unstable against one.", "The hull is built from a list of measured and predicted phases of these elements, in the same method. Most of those were relaxed by a learned potential and then loosely by DFT, which in a few left the potential's cell as it was.", "In our tests the cohesive energies of 22 transition metals missed by 0.4 eV per atom on average, and a compound carries its elements' errors in proportion.", "A label such as O1 counts that element's sites, in the structure's order.", "Our list of phases has no other structure of this formula, so none was compared.", "Its gap is called direct or indirect in the zone of the magnetic cell, which is twice as large as the crystal's primitive cell and folds its bands.", "r²SCAN can choose the wrong magnetic order, or give one to a crystal that really has none."], "caution": "Some of these results are doubtful; see the notes after them.", "values": {"formation_energy_eV_per_atom": -2.361, "energy_above_hull_meV_per_atom": 94, "cohesive_energy_eV_per_atom": 6.16, "band_gap_eV": 0.55, "gap_is_direct": false, "least_direct_gap_eV": 0.65, "density_g_per_cm3": 4.75, "volume_Å3_per_atom": 11.06, "magnetic_order": "antiferromagnetic", "kind_of_order_is_decided_in_this_method": true, "net_moment_μB_per_formula_unit": 0.0, "dimensions_of_bonding": 3, "is_polar": false, "nearest_neighbours_Å": {"B–O": 1.35, "Zr–O": 2.05, "Ag–O": 2.15}, "neighbours": {"Ag": "6 O (2 at 2.15, 2 at 2.42 and 2 at 2.48 Å, the nearest two 168° apart)", "Zr": "8 O (6 at 2.05 to 2.18 and 2 at 2.60 Å)", "B": "3 O (1 at 1.35, 1 at 1.37 and 1 at 1.39 Å)", "O1": "1 B at 1.39 Å and 2 Zr at 2.14 and 2.18 Å", "O2": "1 B at 1.37 Å, 2 Ag at 2.15 and 2.48 Å and 1 Zr at 2.60 Å", "O3": "1 B at 1.35 Å, 1 Zr at 2.05 Å (B–O–Zr 148°) and 1 Ag at 2.42 Å"}, "shortest_distances_of_other_pairs_Å": {"Zr–B": 2.85, "Zr–Zr": 3.53, "Ag–Zr": 3.64, "Ag–Ag": 3.73}, "lowest_mixture_of_other_formulas": [{"formula": "AgB2O4", "space_group": "I-42d", "share_of_atoms": 0.7, "formation_energy_eV_per_atom": -1.904, "structure_is_by_analogy": true}, {"formula": "ZrO2", "space_group": "P2_1/c", "share_of_atoms": 0.3, "formation_energy_eV_per_atom": -3.742, "structure_is_from": "the Materials Project"}], "energy_above_that_mixture_meV_per_atom": 94}, "structure": {"cell": {"a": 7.271, "b": 9.867, "c": 6.544, "beta": 109.5}, "sites": [["Ag", "4e", 0, 0.0907, 0.25], ["Zr", "4e", 0, 0.5671, 0.25], ["B", "8f", 0.2429, 0.3398, 0.2551], ["O", "8f", 0.0884, 0.3972, 0.0919], ["O", "8f", 0.1759, 0.0673, 0.5843], ["O", "8f", 0.2091, 0.2919, 0.7543]], "relaxed_in": "r²SCAN", "before_relaxation": {"source": "a calculated one from the Alexandria database", "space_group": "C2/c", "cell": {"a": 7.377, "b": 9.979, "c": 6.649, "beta": 109.61}, "sites": [["Ag", "4e", 0, 0.0893, 0.25], ["Zr", "4e", 0, 0.5684, 0.25], ["B", "8f", 0.2435, 0.3415, 0.2549], ["O", "8f", 0.0902, 0.3984, 0.0922], ["O", "8f", 0.1769, 0.0649, 0.5862], ["O", "8f", 0.2056, 0.289, 0.7517]]}}, "notes_on_the_results": {"notes": ["Through its 6 O, Ag shares edges with 2 Ag and 2 Zr, and corners with 2 Zr and 6 B. Through its 8 O, Zr shares edges with 2 Ag, 2 Zr and 2 B, and corners with 2 Ag and 4 B. Through its 3 O, B shares an edge with 1 Zr, and corners with 3 Ag and 2 Zr.", "The formation energy is relative to fcc Ag, ω-Zr (lower in r²SCAN than its usual form), α-rhombohedral B and O₂ molecules.", "Without a U, the gap in r²SCAN of a compound with moments on an open d shell can be several times too narrow."]}, "run_times": {"relaxation_and_ground_state": ["The learned potential PET-MAD, first guess at the structure, which DFT may not use (20 atoms): 11 s on 4 vCPUs (Intel Xeon).", "r²SCAN single point, 2 runs (20 atoms): 10 s (4×4×4 k-mesh, light settings) and 15 s (45 k-points, spin-polarised) on 4 vCPUs (AMD EPYC).", "r²SCAN single point, 13 runs (spin-polarised): from 8 s (20 atoms, 4×4×4 k-mesh, light settings) to 24 s (40 atoms, 90 k-points) on 16 vCPUs (AMD EPYC), summing to 3.5 min.", "r²SCAN relaxation, 2 runs (spin-polarised): 25 s (20 atoms, 84 k-points, 8 steps) and 36 s (40 atoms, 48 k-points, 7 steps) on 16 vCPUs (AMD EPYC).", "r²SCAN single point with band energies, 2 runs (40 atoms, 90 k-points, spin-polarised): 48 s (bands at 62 k-points) and 66 s (bands at 124 k-points) on 16 vCPUs (AMD EPYC).", "Together these used 1.8 vCPU-hours."]}}